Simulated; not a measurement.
{"formula": "Na2Ga2GeS6", "space_group": "Fdd2", "property": "relaxed structure and formation energy", "method": {"name": "r²SCAN", "program": "dft", "known_error": "On compounds other than oxides and halides in our tests, it missed measured formation enthalpies by 0.06 eV per atom and volumes by 1.6% on average. Its competing phases and elements may have used any of our builds. Put on one zero, their energies agreed within 0.13 meV per atom in nine of ten, but about one magnetic run in fifty ended in another state."}, "notes": ["A learned potential took the relaxation's first steps, and DFT finished it. No distortion of lower symmetry was looked for, except any that an order of spins or orbitals brings, so the crystal may be unstable against one.", "The hull is built from a list of measured and predicted phases of these elements, in the same method. Most of those were relaxed by a learned potential and then loosely by DFT, which in a few left the potential's cell as it was.", "A label such as S1 counts that element's sites, in the structure's order.", "Our list of phases has no other structure of this formula, so none was compared.", "The gap in r²SCAN is typically 20 to 30% too narrow, by our tests."], "structure": {"cell": {"a": 12.588, "b": 22.667, "c": 7.322}, "sites": [["Na", "16b", 0.0834, 0.2049, 0], ["Ga", "16b", 0.1092, 0.1171, 0.538], ["Ge", "8a", 0, 0, 0.2536], ["S", "16b", 0.0502, 0.4251, 0.5806], ["S", "16b", 0.0643, 0.3612, 0.0689], ["S", "16b", 0.1109, 0.2735, 0.6763]], "relaxed_in": "r²SCAN", "before_relaxation": {"source": "a measured one from the Crystallography Open Database", "space_group": "Fdd2", "cell": {"a": 12.405, "b": 22.73, "c": 7.274}, "sites": [["Na", "16b", 0.0814, 0.2052, 0], ["Ga", "16b", 0.1151, 0.1153, 0.5307], ["Ge", "8a", 0, 0, 0.259], ["S", "16b", 0.0478, 0.4241, 0.5792], ["S", "16b", 0.0608, 0.3635, 0.0667], ["S", "16b", 0.1069, 0.2725, 0.6837]]}}, "values": {"formation_energy_eV_per_atom": -0.967, "energy_above_hull_meV_per_atom": 0, "cohesive_energy_eV_per_atom": 3.64, "band_gap_eV": 3.25, "gap_is_direct": true, "least_direct_gap_eV": 3.25, "density_g_per_cm3": 2.86, "volume_Å3_per_atom": 23.74, "magnetic_order": "none", "dimensions_of_bonding": 3, "is_polar": true, "nearest_neighbours_Å": {"Ge–S": 2.21, "Ga–S": 2.25, "Na–S": 2.81}, "neighbours": {"Na": "6 S (4 at 2.81 to 2.91 and 2 at 3.44 to 3.59 Å) [1 more S at 3.96 Å]", "Ga": "4 S (1 at 2.25, 1 at 2.28 and 2 at 2.31 Å) [GaS₄ tetrahedron, angles 101 to 115°]", "Ge": "4 S (2 at 2.21 and 2 at 2.22 Å) [GeS₄ tetrahedron]", "S1": "1 Ge at 2.21 Å, 1 Ga at 2.31 Å (Ge–S–Ga 102°) and 2 Na at 2.91 and 3.44 Å", "S2": "2 Ga at 2.25 and 2.28 Å (108° apart) and 2 Na at 2.81 and 3.59 Å", "S3": "1 Ge at 2.22 Å, 1 Ga at 2.31 Å (Ge–S–Ga 107°) and 2 Na at 2.81 and 2.86 Å"}, "shortest_distances_of_other_pairs_Å": {"Ga–Ge": 3.5, "Ga–Ga": 3.66, "Na–Ga": 3.88}, "lowest_mixture_of_other_formulas": [{"formula": "NaGa3S5", "space_group": "R32", "share_of_atoms": 0.409, "formation_energy_eV_per_atom": -0.973, "structure_is_by_analogy": true}, {"formula": "Na2Ge2S5", "space_group": "Pna2_1", "share_of_atoms": 0.409, "formation_energy_eV_per_atom": -0.816, "structure_is_by_analogy": true}, {"formula": "NaGaS2", "space_group": "I-42d", "share_of_atoms": 0.182, "formation_energy_eV_per_atom": -1.134, "structure_is_by_analogy": true}], "energy_above_that_mixture_meV_per_atom": -28}, "measured": ["Measured at an unlisted temperature: a = 12.405 Å, b = 22.730 Å and c = 7.274 Å (Yohannan and Vidyasagar, Journal of Solid State Chemistry, 2016; COD 1561497). The relaxed volume is 1.9% larger. In the measured cell, the relaxed fractional coordinates put every atom within 0.10 Å of its measured place.", "Measured: band gap 3.1 eV (orthorhombic).", "Measured: band gap 3.29 eV (orthorhombic).", "Measured: band gap 3.1 eV.", "Measured: density 2.918 g/cm³ (orthorhombic, calculated from X-ray cell).", "Measured: density 2.944 g/cm³ (orthorhombic, calculated from X-ray cell).", "Measured: density 2.918 g/cm³ (orthorhombic, from X-ray cell).", "Measured: volume 23.31 Å³/atom (293 K, diffraction)."], "notes_on_the_results": {"notes": ["Through its 6 S, Na shares edges with 2 Ga, and corners with 6 Na (Na–S–Na 108 to 141°), 4 Ga and 4 Ge. Through its 4 S, Ga shares edges with 2 Na, and corners with 4 Na, 2 Ga (Ga–S–Ga 108°) and 2 Ge. Through its 4 S, Ge shares corners with 8 Na and 4 Ga.", "The formation energy is relative to bcc Na, α-Ga, diamond Ge and orthorhombic S₈.", "The Na₂Ge₂S₅ in the mixture lies 7 meV per atom below a measured form, which is in space group Cmcm (COD 1538474).", "The relaxed crystal is itself among the listed phases, one from the Materials Project, and the Materials Project or the COD lists a sample in its space group.", "No moments survive from a start with parallel spins.", "The band gap is direct, at Γ."]}, "run_times": {"relaxation_and_ground_state": ["r²SCAN single point, 2 runs (22 atoms): 24 s (75 k-points) and 28 s (21 k-points, spin-polarised) on 4 vCPUs (AMD EPYC).", "r²SCAN relaxation (22 atoms, 21 k-points, 5 steps): 9 s on 16 vCPUs (AMD EPYC).", "r²SCAN single point with band energies (22 atoms, 21 k-points, bands at 27 k-points): 11 s on 16 vCPUs (AMD EPYC).", "r²SCAN single point with band energies (22 atoms, 21 k-points, bands at 4 k-points): 15 s on 4 vCPUs (AMD EPYC).", "Together these used 9.8 vCPU-minutes."]}}